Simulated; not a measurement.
{"formula": "CsGdCdSe3", "space_group": "Cmcm", "property": "dielectric response", "method": {"name": "r²SCAN+rVV10 finite displacements for the vibrations and the Born charges, by forces and Berry phases, and HSE06 perturbation theory for the electronic permittivity, at 0 K, in its magnetic order and averaged over that order's domains", "program": "dft", "known_error": "In our tests of this method on magnetic insulators in which HSE06 gave a value, most of them with a U, the electronic permittivity was typically 5% from the measured one (12 crystals, whose mean errors reached 10%), and the static one typically 7% (15, many measured at room temperature, whose mean errors reached 21%)."}, "notes": ["The indices and the reflectance, at normal incidence, hold well below the gap and above the vibrations, and the polarisability is by Clausius and Mossotti's relation. A single permittivity is a mean over directions, and the single index and the reflectance follow from the mean electronic permittivity. The principal indices are listed lowest first, and the birefringence is their spread.", "Tensors have x along a and y in the plane of a and b, and a Born tensor is that of the atom at its site's listed position, with a row for each direction of the field. An element's sites are numbered in the structure's order.", "The listed frequencies are harmonic, at Γ and transverse, with each degenerate set given once. Stability away from Γ wasn't calculated.", "The remaining notes are on the crystal's structure and ground state.", "The gap in r²SCAN+rVV10 is typically 20 to 30% too narrow, by our tests.", "r²SCAN+rVV10 can choose the wrong magnetic order, or give one to a crystal that really has none."], "caution": "Some of these results are doubtful; see the notes after them.", "values": {"static_permittivity": 10.9, "electronic_permittivity": 5.01, "ionic_permittivity": 5.94, "refractive_index": 2.24, "principal_refractive_indices": [2.036, 2.322, 2.342], "birefringence": 0.306, "reflectance_below_the_gap": 0.146, "electronic_polarisability_Å3_per_formula_unit": 25.7, "static_permittivity_tensor": [[13.0, 0, 0], [0, 6.87, 0], [0, 0, 12.9]], "electronic_permittivity_tensor": [[5.39, 0, 0], [0, 4.14, 0], [0, 0, 5.48]], "born_charges_e": [{"site": "Cs", "mean": 1.4, "tensor": [[1.1, 0, 0], [0, 1.83, 0], [0, 0, 1.28]]}, {"site": "Gd", "mean": 3.53, "tensor": [[4.55, 0, 0], [0, 1.78, 0.27], [0, 0.35, 4.25]]}, {"site": "Cd", "mean": 1.59, "tensor": [[1.89, 0, 0], [0, 0.89, 0], [0, 0, 1.98]]}, {"site": "Se1", "mean": -2.23, "tensor": [[-2.22, 0, 0], [0, -1.21, 0], [0, 0, -3.25]]}, {"site": "Se2", "mean": -2.15, "tensor": [[-2.66, 0, 0], [0, -1.64, 0.07], [0, 0.2, -2.13]]}], "infrared_active_frequencies_cm-1": [36, 54, 54, 62, 72, 78, 93, 105, 116, 130, 145, 157, 164, 166, 198, 209], "permittivity_that_each_adds": [0.03, 0.09, 0.39, 0.19, 0.01, 0.44, 0.27, 0.0, 2.24, 1.64, 0.08, 0.1, 0.06, 0.2, 0.12, 0.07], "other_optical_frequencies_cm-1": [42, 43, 48, 51, 67, 74, 75, 114, 116, 116, 131, 143, 162, 165, 167, 181, 209], "highest_polar_longitudinal_frequency_cm-1": 218}, "structure": {"cell": {"a": 4.281, "b": 15.797, "c": 11.156}, "sites": [["Cs", "4c", 0, 0.2571, 0.25], ["Gd", "4a", 0, 0, 0], ["Cd", "4c", 0, 0.5423, 0.25], ["Se", "4c", 0, 0.9403, 0.25], ["Se", "8f", 0, 0.3782, 0.5463]], "relaxed_in": "r²SCAN+rVV10", "starting_structure": "a measured one from the Crystallography Open Database"}, "ground_state": {"method": "r²SCAN+rVV10", "program": "dft", "energy_above_hull_meV_per_atom": 0, "magnetic_order": "antiferromagnetic"}, "notes_on_the_results": {"notes": ["Those differ slightly, which adds to the error of any difference between the runs, and can by itself fail a check.", "Perturbation theory here doesn't take r²SCAN with spin, so the electronic permittivity is HSE06's, on the same structure. The field's k-mesh was a little too coarse. So HSE06's response is corrected by half of the change that PBEsol shows from that mesh to a converged one, since HSE06's electronic permittivity changed by about that share in our tests. Uncorrected, the mean electronic permittivity is 4.90.", "Of the 5.94 that the ions add to the mean permittivity, 2.24 comes from the vibration at 116 cm⁻¹ (kinetic energy 54% Se and 45% Gd) and 1.64 from that at 130 cm⁻¹ (56% Se and 34% Gd). The lowest vibration that adds 0.1 or more is at 54 cm⁻¹ (41% Cs, 30% Se and 27% Gd), and adds 0.39. The polar vibrations' mean frequency, weighted by what each adds and taken over inverse squares, is 99 cm⁻¹.", "The lowest optical vibration's kinetic energy is 38% Cs, 32% Gd and 28% Se, and the highest one's 54% Se and 40% Cd.", "The structure's symmetry forbids piezoelectricity.", "For comparison, the crystal was relaxed again and calculated wholly in PBEsol, without dispersion forces. Its volume there is 1.5% smaller. Its gap on the k-mesh is then 1.51 eV. That gives a mean electronic permittivity of 5.89 and a static one of 12.6, with the lowest vibration at 31 cm⁻¹. That relaxation, and any run in PBEsol with phonons or Berry phases, count in this record's times, but not in its values."]}, "run_times": {"this_property": ["r²SCAN+rVV10 finite-difference Γ-point phonons with their ground state (24 atoms, 24 k-points, spin-polarised): 11 min on 16 vCPUs (AMD EPYC).", "r²SCAN+rVV10 single point with Berry-phase polarisation, 22 runs (24 atoms, 48 k-points, spin-polarised): 31 s to 2.1 min each on 16 vCPUs, summing to 34 min.", "HSE06 single point (24 atoms, 8 k-points, spin-polarised): 61 s on 16 vCPUs (Intel Xeon).", "HSE06 DFPT permittivity and Born charges with their ground state (24 atoms, 8 k-points, spin-polarised): 47 min on 32 vCPUs (AMD EPYC).", "PBEsol single point (24 atoms, 12 k-points, spin-polarised): 27 s on 4 vCPUs (AMD EPYC).", "PBEsol single point, 2 runs (24 atoms, 60 k-points, spin-polarised): 24 to 26 s each on 16 vCPUs (AMD EPYC).", "PBEsol single point with band energies, 4 runs (24 atoms, 60 k-points, spin-polarised): from 42 s to 63 s (both of those: bands at 30 k-points) on 16 vCPUs (AMD EPYC), summing to 3.8 min.", "PBEsol DFPT permittivity and Born charges with their ground state (24 atoms, 8 k-points, spin-polarised): 6.9 min on 16 vCPUs (AMD EPYC).", "PBEsol DFPT permittivity and Born charges with their ground state (24 atoms, 36 k-points, further k-points of its own for the field's response, spin-polarised): 4.8 min on 16 vCPUs (AMD EPYC).", "PBEsol relaxation (24 atoms, 12 k-points, spin-polarised, 5 steps): 17 s on 16 vCPUs (AMD EPYC).", "PBEsol DFPT Γ-point phonons, permittivity and Born charges with their ground state (24 atoms, 24 k-points, further k-points of its own for the field's response, spin-polarised): 7.0 min on 16 vCPUs (AMD EPYC).", "Together these used 44 vCPU-hours."]}}